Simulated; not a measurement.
{"series": "Wet etching by H₃PO₄, with 3 further water molecules: Si–OH, with H or GeH₃ on the centre", "what_changes": "the number of GeH₃ groups on the centre", "about": "These values are gathered from the members' own records, and the series may have further members that aren't given here. A pair of members is compared in the methods that have both. The methods disagree on it if two put it in opposite orders, each by more than any stated margin, and it's otherwise too close to tell if one is within that margin. Signs are counted likewise. A percentage is null where the mean size is within the margin. Agreement between methods doesn't show that they're right.", "quantities": [{"quantity": "the free-energy barrier at 25 °C, in kJ/mol, as the largest rise from the separate reactants, their complex or an intermediate", "methods_and_checks": ["Each cluster is a free molecule, whose name gives the bond that breaks after a dash, or as atoms 1 and 2 of its SMILES, and one step's rate isn't a film's etch rate. The functionals' values are def2-TZVPD single points by PySCF 2.15.1, in SMD water unless another continuum is named, on B3LYP-D4's structures, which a learned potential proposed, and with B3LYP-D4's vibrations. Any CCSD(T) is Psi4 1.11's DLPNO, with MP2's correction to the basis limit and ωB97M-V's solvation. The separate reactants are the cluster alone, and the etchant with its waters, each at 1 mol/L but for water, which is pure. Every method's barrier is along the path whose top is the lowest found by ωB97M-V, though it may start from a minimum beside that path, and every method's highest free energy is on that same path, which needn't be the lowest by the other methods. These calculations missed their check against measurements. ωB97M-V's barriers are 13 kJ/mol (17%) off on average for molecules in water, and order 49 of 53 clearly different pairs rightly, but its differences are about as far off as the measured ones are large. Against films' etch rates it's 27 kJ/mol (30%) off for Si, Ge and their compounds, and 44 (54%) too low for metals' oxides. It orders only 24 of 35 clear pairs of films rightly, and wrongly makes nitride faster than silica in dilute HF, and Ge slower than Si in H₂O₂."], "members": [{"member": "SiH₃–OH", "note": "Associative.", "ωB97M-V": 60.1, "PBE0-D3(BJ)": 54.8, "r²SCAN-D4": 51.6, "LC-ωPBE-D3(BJ)": 58.0, "CCSD(T)": 72.9, "ωB97M-V in C-PCM": 63.7}, {"member": "SiH₂(GeH₃)–OH", "note": "Direct.", "ωB97M-V": 67.4, "PBE0-D3(BJ)": 63.4, "r²SCAN-D4": 60.5, "LC-ωPBE-D3(BJ)": 64.6, "ωB97M-V in C-PCM": 80.5}, {"member": "SiH(GeH₃)₂–OH", "note": "Direct.", "ωB97M-V": 56.8, "PBE0-D3(BJ)": 57.0, "r²SCAN-D4": 56.3, "LC-ωPBE-D3(BJ)": 53.3, "ωB97M-V in C-PCM": 57.5}, {"member": "Si(GeH₃)₃–OH", "note": "Direct.", "ωB97M-V": 67.8, "PBE0-D3(BJ)": 69.9, "r²SCAN-D4": 70.1, "LC-ωPBE-D3(BJ)": 63.6, "ωB97M-V in C-PCM": 73.5}], "agreement": {"margin": 4.0, "all methods": {"on_each_member's_sign": {"agree": 4, "disagree": 0}, "on_each_pair's_order": {"agree": 4, "disagree": 2}}, "PBE0-D3(BJ) against ωB97M-V": {"on_each_member's_sign": {"agree": 4, "disagree": 0}, "on_each_pair's_order": {"agree": 4, "disagree": 0, "too_close_to_tell": 2}, "mean_difference": -1.75, "mean_absolute_difference_as_percent_of_the_mean_size": 4.6, "mean_absolute_difference_in_changes_between_members_as_percent_of_their_mean_size": 65.5}, "r²SCAN-D4 against ωB97M-V": {"on_each_member's_sign": {"agree": 4, "disagree": 0}, "on_each_pair's_order": {"agree": 4, "disagree": 0, "too_close_to_tell": 2}, "mean_difference": -3.4, "mean_absolute_difference_as_percent_of_the_mean_size": 7.2, "mean_absolute_difference_in_changes_between_members_as_percent_of_their_mean_size": 96.3}, "LC-ωPBE-D3(BJ) against ωB97M-V": {"on_each_member's_sign": {"agree": 4, "disagree": 0}, "on_each_pair's_order": {"agree": 4, "disagree": 0, "too_close_to_tell": 2}, "mean_difference": -3.15, "mean_absolute_difference_as_percent_of_the_mean_size": 5.0, "mean_absolute_difference_in_changes_between_members_as_percent_of_their_mean_size": 17.4}, "ωB97M-V in C-PCM against ωB97M-V": {"on_each_member's_sign": {"agree": 4, "disagree": 0}, "on_each_pair's_order": {"agree": 4, "disagree": 0, "too_close_to_tell": 2}, "mean_difference": 5.78, "mean_absolute_difference_as_percent_of_the_mean_size": 9.2, "mean_absolute_difference_in_changes_between_members_as_percent_of_their_mean_size": 97.5}}}, {"quantity": "the path's highest free energy above the separate reactants at 25 °C, in kJ/mol", "methods_and_checks": ["Each cluster is a free molecule, whose name gives the bond that breaks after a dash, or as atoms 1 and 2 of its SMILES, and one step's rate isn't a film's etch rate. The functionals' values are def2-TZVPD single points by PySCF 2.15.1, in SMD water unless another continuum is named, on B3LYP-D4's structures, which a learned potential proposed, and with B3LYP-D4's vibrations. Any CCSD(T) is Psi4 1.11's DLPNO, with MP2's correction to the basis limit and ωB97M-V's solvation. The separate reactants are the cluster alone, and the etchant with its waters, each at 1 mol/L but for water, which is pure. Every method's barrier is along the path whose top is the lowest found by ωB97M-V, though it may start from a minimum beside that path, and every method's highest free energy is on that same path, which needn't be the lowest by the other methods. These calculations missed their check against measurements. ωB97M-V's barriers are 13 kJ/mol (17%) off on average for molecules in water, and order 49 of 53 clearly different pairs rightly, but its differences are about as far off as the measured ones are large. Against films' etch rates it's 27 kJ/mol (30%) off for Si, Ge and their compounds, and 44 (54%) too low for metals' oxides. It orders only 24 of 35 clear pairs of films rightly, and wrongly makes nitride faster than silica in dilute HF, and Ge slower than Si in H₂O₂."], "members": [{"member": "SiH₃–OH", "ωB97M-V": 60.1, "PBE0-D3(BJ)": 54.8, "r²SCAN-D4": 51.6, "LC-ωPBE-D3(BJ)": 58.0, "CCSD(T)": 72.9, "ωB97M-V in C-PCM": 63.7}, {"member": "SiH₂(GeH₃)–OH", "ωB97M-V": 67.4, "PBE0-D3(BJ)": 63.4, "r²SCAN-D4": 60.5, "LC-ωPBE-D3(BJ)": 64.6, "ωB97M-V in C-PCM": 80.5}, {"member": "SiH(GeH₃)₂–OH", "ωB97M-V": 56.8, "PBE0-D3(BJ)": 57.0, "r²SCAN-D4": 56.3, "LC-ωPBE-D3(BJ)": 53.3, "ωB97M-V in C-PCM": 57.5}, {"member": "Si(GeH₃)₃–OH", "ωB97M-V": 67.8, "PBE0-D3(BJ)": 69.9, "r²SCAN-D4": 70.1, "LC-ωPBE-D3(BJ)": 63.6, "ωB97M-V in C-PCM": 73.5}], "agreement": {"margin": 4.0, "all methods": {"on_each_member's_sign": {"agree": 4, "disagree": 0}, "on_each_pair's_order": {"agree": 4, "disagree": 2}}, "PBE0-D3(BJ) against ωB97M-V": {"on_each_member's_sign": {"agree": 4, "disagree": 0}, "on_each_pair's_order": {"agree": 4, "disagree": 0, "too_close_to_tell": 2}, "mean_difference": -1.75, "mean_absolute_difference_as_percent_of_the_mean_size": 4.6, "mean_absolute_difference_in_changes_between_members_as_percent_of_their_mean_size": 65.5}, "r²SCAN-D4 against ωB97M-V": {"on_each_member's_sign": {"agree": 4, "disagree": 0}, "on_each_pair's_order": {"agree": 4, "disagree": 0, "too_close_to_tell": 2}, "mean_difference": -3.4, "mean_absolute_difference_as_percent_of_the_mean_size": 7.2, "mean_absolute_difference_in_changes_between_members_as_percent_of_their_mean_size": 96.3}, "LC-ωPBE-D3(BJ) against ωB97M-V": {"on_each_member's_sign": {"agree": 4, "disagree": 0}, "on_each_pair's_order": {"agree": 4, "disagree": 0, "too_close_to_tell": 2}, "mean_difference": -3.15, "mean_absolute_difference_as_percent_of_the_mean_size": 5.0, "mean_absolute_difference_in_changes_between_members_as_percent_of_their_mean_size": 17.4}, "ωB97M-V in C-PCM against ωB97M-V": {"on_each_member's_sign": {"agree": 4, "disagree": 0}, "on_each_pair's_order": {"agree": 4, "disagree": 0, "too_close_to_tell": 2}, "mean_difference": 5.78, "mean_absolute_difference_as_percent_of_the_mean_size": 9.2, "mean_absolute_difference_in_changes_between_members_as_percent_of_their_mean_size": 97.5}}}, {"quantity": "the free energy of the whole reaction with the neutral reagent, between separate molecules with no explicit water at 25 °C, in kJ/mol", "methods_and_checks": ["Each cluster is a free molecule, whose name gives the bond that breaks after a dash, or as atoms 1 and 2 of its SMILES, and one step's rate isn't a film's etch rate. The functionals' values are def2-TZVPD single points by PySCF 2.15.1, in SMD water unless another continuum is named, on B3LYP-D4's structures, which a learned potential proposed, and with B3LYP-D4's vibrations. Any CCSD(T) is Psi4 1.11's DLPNO, with MP2's correction to the basis limit and ωB97M-V's solvation. The separate reactants are the cluster alone, and the etchant with its waters, each at 1 mol/L but for water, which is pure.", "Against eight measured equilibria, ωB97M-V's net reactions are 28 kJ/mol (109%) too favourable for the four in which HF replaces a borate's OH, and 6 (47%) off on average for the rest."], "members": [{"member": "SiH₃–OH", "ωB97M-V": 2.5, "PBE0-D3(BJ)": 2.3, "r²SCAN-D4": 4.7, "LC-ωPBE-D3(BJ)": 0.1, "CCSD(T)": -0.2, "ωB97M-V in C-PCM": 3.6}, {"member": "SiH₂(GeH₃)–OH", "ωB97M-V": 4.0, "PBE0-D3(BJ)": 4.0, "r²SCAN-D4": 6.8, "LC-ωPBE-D3(BJ)": 0.7, "CCSD(T)": 2.2, "ωB97M-V in C-PCM": 6.5}, {"member": "SiH(GeH₃)₂–OH", "ωB97M-V": 3.0, "PBE0-D3(BJ)": 2.7, "r²SCAN-D4": 7.5, "LC-ωPBE-D3(BJ)": -1.7, "CCSD(T)": 1.6, "ωB97M-V in C-PCM": 12.2}, {"member": "Si(GeH₃)₃–OH", "ωB97M-V": 1.7, "PBE0-D3(BJ)": 0.9, "r²SCAN-D4": 6.3, "LC-ωPBE-D3(BJ)": -3.6, "CCSD(T)": 0.3, "ωB97M-V in C-PCM": 11.8}], "agreement": {"margin": 4.0, "all methods": {"on_each_member's_sign": {"agree": 0, "disagree": 0, "too_close_to_tell": 4}, "on_each_pair's_order": {"agree": 0, "disagree": 1, "too_close_to_tell": 5}}, "PBE0-D3(BJ) against ωB97M-V": {"on_each_member's_sign": {"agree": 0, "disagree": 0, "too_close_to_tell": 4}, "on_each_pair's_order": {"agree": 0, "disagree": 0, "too_close_to_tell": 6}, "mean_difference": -0.325, "mean_absolute_difference_as_percent_of_the_mean_size": null, "mean_absolute_difference_in_changes_between_members_as_percent_of_their_mean_size": null}, "r²SCAN-D4 against ωB97M-V": {"on_each_member's_sign": {"agree": 0, "disagree": 0, "too_close_to_tell": 4}, "on_each_pair's_order": {"agree": 0, "disagree": 0, "too_close_to_tell": 6}, "mean_difference": 3.52, "mean_absolute_difference_as_percent_of_the_mean_size": null, "mean_absolute_difference_in_changes_between_members_as_percent_of_their_mean_size": null}, "LC-ωPBE-D3(BJ) against ωB97M-V": {"on_each_member's_sign": {"agree": 0, "disagree": 0, "too_close_to_tell": 4}, "on_each_pair's_order": {"agree": 0, "disagree": 0, "too_close_to_tell": 6}, "mean_difference": -3.92, "mean_absolute_difference_as_percent_of_the_mean_size": null, "mean_absolute_difference_in_changes_between_members_as_percent_of_their_mean_size": null}, "CCSD(T) against ωB97M-V": {"on_each_member's_sign": {"agree": 0, "disagree": 0, "too_close_to_tell": 4}, "on_each_pair's_order": {"agree": 0, "disagree": 0, "too_close_to_tell": 6}, "mean_difference": -1.82, "mean_absolute_difference_as_percent_of_the_mean_size": null, "mean_absolute_difference_in_changes_between_members_as_percent_of_their_mean_size": null}, "ωB97M-V in C-PCM against ωB97M-V": {"on_each_member's_sign": {"agree": 0, "disagree": 0, "too_close_to_tell": 4}, "on_each_pair's_order": {"agree": 0, "disagree": 0, "too_close_to_tell": 6}, "mean_difference": 5.73, "mean_absolute_difference_as_percent_of_the_mean_size": null, "mean_absolute_difference_in_changes_between_members_as_percent_of_their_mean_size": null}}}]}